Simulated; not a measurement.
{"material": "Fm-3m Co₂MnSi(110) on P6₃/mcm Zr₅Si₃(10-10)", "family": "joints between two conductors", "design": {"substrate": "Zr5Si3", "film": "Co2MnSi", "fit": 1}, "method": "One abrupt interface between two stoichiometric slabs in vacuum, at 0 K, with the film strained to the substrate. Each crystal was relaxed beforehand in r²SCAN+rVV10 in VASP. The learned potential PET-MAD ranked its faces and endings, and with D3 chose the arrangement, and but for a ferromagnet set the film's thinning and inner displacements and each slab's far face, which DFT holds as they are. r²SCAN+rVV10 in our DFT code (PAW, 480 eV, dipole correction) relaxed up to 6 Å on each side of the interface, and the same atoms of each slab alone, for up to three pairs of endings. The values are those of the pair with the highest work of separation less what its two cuts cost in the potential.", "check_against_measurements": {"summary": "The works were compared with published values for 30 pairs. The 6 pairs of solid elements, whose values rest on estimated surface energies, were 0.27 J/m² off (root mean square), but the 24 of a metal on a carbide, nitride or boride, mostly measured as liquid drops and then raised by 28% (the median by which the solid metals' calculated surface energies exceed their liquids' measured surface tensions), were 1.3 J/m² too high on average, and their differences hardly beat predicting none (1.15 against 1.26 J/m²). The work functions of 41 faces, nearly all of elements, were 0.31 eV off, and 0.11 eV too low on average. Works between other compounds, and the distance, are unchecked. About a fifth of the library was added after this comparison: most of its magnets, ordered alloys and semimetals, every crystal of over 24 atoms, and those with Pr, Nd or a noble gas.", "properties": {"work of separation": {"bar": "missed, with an error in a change of 1.18 J/m², against a bar of 0.45 and 1.44 for predicting no change", "least_change_taken_as_resolved": "1.45 J/m²"}, "contact potential": {"bar": "missed, with an error in a change of 0.41 eV, against a bar of 0.30 and 0.82 for predicting no change", "least_change_taken_as_resolved": "0.45 eV"}}}, "known_limit": "Where a line on other endings gives only their values, their warnings weren't printed. Such an ending may have a field, charge in its bands, next to no gap or rearranged atoms, as about half of those in a test of junctions did.", "warnings": ["Nothing tests whether the two crystals would react, or whether this interface could be grown. Other faces, endings or oxygen contents can give very different values."], "substrate": {"formula": "Zr5Si3", "space_group": "P6_3/mcm", "lattice_lengths_A": [7.985, 7.985, 5.552], "face": "(10-10)", "cells_in_the_ending": 1, "outer_planes_before_relaxing": "Si₂, Zr₂ at 0.4 Å, Zr₂ at 0.9 Å, Zr₂Si₂ at 2.7 Å", "bare_work_function_eV": 4.43}, "film": {"formula": "Co2MnSi", "space_group": "Fm-3m", "lattice_lengths_A": [5.573, 5.573, 5.573], "face": "(110)", "cells_in_the_ending": 1, "outer_planes_before_relaxing": "Co₂MnSi, Co₂MnSi at 2.0 Å", "bare_work_function_eV": 4.78}, "fit": "2 cells of Co₂MnSi(110) on 1 of Zr₅Si₃(10-10), with [001] along [0001], in 44.3 Å² and 80 atoms; the film is strained by +1.3% and −0.4% in the plane and −0.5% along its normal", "values": {"work_of_separation_J_per_m2": 3.82, "shortest_distance_across_A": 2.34, "contact_potential_eV": 0.34}, "standard_errors": {}, "definitions": {"work_of_separation_J_per_m2": "The energy to part the interface into two relaxed slabs, with the film still strained.", "shortest_distance_across_A": "The shortest distance between an atom of the substrate and one of the film.", "contact_potential_eV": "The film's work function less the substrate's, on the bare faces that join."}, "search": ["the learned potential PET-MAD, with D3's dispersion, relaxed 30 placings of 3 pairs of endings, and has a work of separation of 4.14 J/m² for this one", "Zr₅Si₃ ends, before relaxing and in one cell of its face, in Si₂, Zr₂ at 0.4 Å, Zr₂ at 0.9 Å, Zr₂Si₂ at 2.7 Å", "Co₂MnSi ends, before relaxing and in one cell of its face, in Co₂MnSi, Co₂MnSi at 2.0 Å", "the potential has no spin, and was given Ni in place of Co", "in the search, ferromagnetic Co₂MnSi kept its bulk's structure throughout"], "other_endings": ["in the same DFT with Zr₅Si₃ ending in Zr₂, Zr₂ at 0.5 Å, Si₂ at 0.9 Å, Si₂ at 2.5 Å, which ranks 0.13 J/m² behind: contact potential +1.20 eV and work of separation 3.74 J/m²", "in the same DFT with Zr₅Si₃ ending in Zr₂Si₂, Zr₂ at 1.8 Å, Zr₂ at 2.3 Å, Si₂ at 2.7 Å, which ranks 0.60 J/m² behind: contact potential +1.04 eV and work of separation 3.28 J/m²"], "bonding": "shortest distance across 2.34 Å (Co–Si, the film's atom first); contacts within 1.17 times their covalent radii and 0.7 Å of both atoms' shortest: Co–Si 9.0 per nm² at 2.34–2.36 Å, Mn–Si 2.3 per nm² at 2.46 Å, Si–Si 2.3 per nm² at 2.59 Å, Mn–Zr 6.8 per nm² at 2.76–2.84 Å, Si–Zr 6.8 per nm² at 2.87–2.90 Å, Co–Zr 9.0 per nm² at 2.99–3.03 Å", "structure": {"cell_A": [[5.552, 0.0, 0.0], [0.0, 7.985, 0.0], [0.0, 0.0, 38.4]], "symbols": "Si Si Zr Zr Zr Zr Zr Zr Si Si Zr Zr Zr Zr Si Si Si Si Zr Zr Zr Zr Zr Zr Si Si Zr Zr Zr Zr Si Si Co Co Mn Si Co Co Mn Si Co Co Mn Si Co Co Mn Si Co Co Mn Si Co Co Mn Si Co Co Mn Si Co Co Mn Si Co Co Mn Si Co Co Mn Si Co Co Mn Si Co Co Mn Si", "substrate_atoms": 32, "positions_from_the_learned_potential_A": [[4.16, 5.57, 7.3], [1.39, 2.42, 7.3], [0.0, 0.0, 7.65], [2.77, 0.01, 7.66], [1.38, 5.01, 8.13], [4.16, 2.99, 8.14], [4.16, 6.01, 9.97], [1.39, 1.98, 9.97], [4.16, 0.92, 9.91], [1.39, 7.07, 9.91], [4.16, 2.98, 11.69], [1.39, 5.0, 11.69], [0.0, 0.0, 12.24], [2.78, 0.0, 12.24], [1.39, 2.44, 12.62], [4.16, 5.55, 12.62], [4.16, 1.55, 14.16], [1.39, 6.43, 14.16], [0.0, 3.99, 14.54], [2.78, 3.99, 14.54], [1.39, 1.0, 15.06], [4.16, 6.98, 15.07], [4.16, 1.96, 16.82], [1.39, 6.03, 16.84], [4.17, 4.92, 16.83], [1.39, 3.06, 16.82], [4.16, 6.9, 18.76], [1.39, 1.11, 18.83], [0.02, 4.0, 19.04], [2.76, 4.0, 19.05], [1.39, 6.42, 19.49], [4.16, 1.58, 19.42], [0.01, 0.05, 31.1], [2.78, 0.05, 31.1], [4.17, 2.05, 31.1], [1.39, 2.05, 31.1], [2.78, 2.05, 29.14], [0.01, 2.05, 29.14], [1.39, 0.05, 29.14], [4.17, 0.05, 29.14], [0.01, 0.05, 27.18], [2.78, 0.05, 27.18], [4.17, 2.05, 27.18], [1.39, 2.05, 27.18], [2.78, 2.05, 25.22], [0.01, 2.05, 25.22], [1.39, 0.05, 25.22], [4.17, 0.05, 25.22], [0.01, 0.05, 23.26], [2.78, 0.05, 23.26], [4.17, 2.05, 23.26], [1.39, 2.05, 23.26], [2.78, 2.05, 21.3], [0.01, 2.05, 21.3], [1.39, 0.05, 21.3], [4.17, 0.05, 21.3], [0.01, 4.04, 31.1], [2.78, 4.04, 31.1], [4.17, 6.04, 31.1], [1.39, 6.04, 31.1], [2.78, 6.04, 29.14], [0.01, 6.04, 29.14], [1.39, 4.04, 29.14], [4.17, 4.04, 29.14], [0.01, 4.04, 27.18], [2.78, 4.04, 27.18], [4.17, 6.04, 27.18], [1.39, 6.04, 27.18], [2.78, 6.04, 25.22], [0.01, 6.04, 25.22], [1.39, 4.04, 25.22], [4.17, 4.04, 25.22], [0.01, 4.04, 23.26], [2.78, 4.04, 23.26], [4.17, 6.04, 23.26], [1.39, 6.04, 23.26], [2.78, 6.04, 21.3], [0.01, 6.04, 21.3], [1.39, 4.04, 21.3], [4.17, 4.04, 21.3]], "relaxed_positions_A": [[4.16, 5.57, 7.3], [1.39, 2.42, 7.3], [0.0, 0.0, 7.65], [2.77, 0.01, 7.66], [1.38, 5.01, 8.13], [4.16, 2.99, 8.14], [4.16, 6.01, 9.97], [1.39, 1.98, 9.97], [4.16, 0.92, 9.91], [1.39, 7.07, 9.91], [4.16, 2.98, 11.69], [1.39, 5.0, 11.69], [0.0, 0.0, 12.24], [2.78, 0.0, 12.24], [1.39, 2.44, 12.62], [4.16, 5.55, 12.62], [4.16, 1.55, 14.16], [1.39, 6.43, 14.16], [0.0, 3.99, 14.54], [2.78, 3.99, 14.54], [1.39, 1.0, 15.07], [4.16, 6.98, 15.08], [4.16, 1.96, 16.84], [1.39, 6.01, 16.85], [4.16, 4.93, 16.82], [1.39, 3.06, 16.82], [4.16, 6.85, 18.85], [1.39, 1.12, 18.76], [-0.02, 3.96, 19.04], [2.8, 3.96, 19.04], [1.39, 6.3, 19.53], [4.16, 1.53, 19.48], [0.0, -0.02, 31.25], [2.78, -0.02, 31.25], [4.17, 1.97, 31.25], [1.39, 1.97, 31.25], [2.78, 1.97, 29.29], [0.0, 1.97, 29.29], [1.39, -0.02, 29.29], [4.17, -0.02, 29.29], [0.0, -0.02, 27.33], [2.78, -0.02, 27.33], [4.17, 1.97, 27.33], [1.39, 1.97, 27.33], [2.77, 1.97, 25.35], [0.01, 1.97, 25.35], [1.39, -0.03, 25.36], [4.17, -0.03, 25.36], [0.02, -0.03, 23.38], [2.76, -0.03, 23.38], [4.17, 1.97, 23.37], [1.39, 1.96, 23.35], [2.8, 1.97, 21.33], [-0.02, 1.97, 21.33], [1.39, -0.03, 21.36], [4.17, -0.04, 21.54], [0.0, 3.97, 31.25], [2.78, 3.97, 31.25], [4.17, 5.97, 31.25], [1.39, 5.97, 31.25], [2.78, 5.97, 29.29], [0.0, 5.97, 29.29], [1.39, 3.97, 29.29], [4.17, 3.97, 29.29], [0.0, 3.97, 27.33], [2.78, 3.97, 27.33], [4.17, 5.97, 27.33], [1.39, 5.97, 27.33], [2.77, 5.96, 25.35], [0.01, 5.96, 25.35], [1.39, 3.96, 25.37], [4.17, 3.96, 25.37], [0.02, 3.97, 23.41], [2.76, 3.97, 23.41], [4.17, 5.96, 23.4], [1.39, 5.96, 23.36], [2.83, 5.95, 21.37], [-0.05, 5.95, 21.37], [1.39, 3.97, 21.42], [4.17, 3.97, 21.56]], "largest_force_eV_per_A": 0.041}, "run_times": ["structure search with the learned potential PET-MAD and D3 (80 atoms): 154 s on 16 vCPUs (AMD EPYC).", "r²SCAN+rVV10 relaxation of a slab in our DFT code, 9 runs (32 to 80 atoms): 23 to 2,092 s each on 16 vCPUs (AMD EPYC, Intel Xeon).", "r²SCAN+rVV10 single point of a slab in our DFT code, 7 runs (32 to 80 atoms): 19 to 627 s each on 16 vCPUs (AMD EPYC)."]}